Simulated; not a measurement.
{"formula": "SrV2O6", "space_group": "C2/c", "property": "spin–orbit splittings at the band edges", "method": {"name": "r²SCAN with spin–orbit coupling", "program": "dft", "known_error": "In our tests on 11 semiconductors with no atom heavier than tellurium, r²SCAN's split-off energies were typically 5% under the measured ones (in Carrier and Wei, arXiv:cond-mat/0403409), while its gaps are usually too narrow, and its spin splittings have had only one test against measurement (Sakano et al., arXiv:1205.3005)."}, "notes": ["The bands, and so the gap, were made self-consistent with spin–orbit coupling, with no atom moved.", "The crystal has an inversion, which with time reversal keeps every level twofold, so no band's spins are split.", "Coordinates of k are in the reciprocal axes of the conventional cell.", "The remaining notes are on the crystal's structure and ground state.", "In our tests on thirteen oxides of pentavalent V, the gap in r²SCAN was from 13% narrower than the measured one to 30% wider, and more often wider."], "values": {"r²SCAN_gap_without_the_coupling_eV": 3.62, "r²SCAN_gap_with_the_coupling_eV": 3.62, "valence_top_at": "near k = (0, 0, 0.25)", "conduction_bottom_at": "near k = (0.25, 0, −0.54)", "valence_spin_splitting_meV": 0, "valence_spin_splitting_coefficient_α_eV_Å": 0, "conduction_spin_splitting_meV": 0, "conduction_spin_splitting_coefficient_α_eV_Å": 0}, "structure": {"cell": {"a": 10.845, "b": 10.483, "c": 5.916, "beta": 109.01}, "sites": [["Sr", "4e", 0, 0.1231, 0.25], ["V", "8f", 0.2013, 0.4263, 0.2308], ["O", "8f", 0.1366, 0.0597, 0.6651], ["O", "8f", 0.1408, 0.4942, 0.45], ["O", "8f", 0.1598, 0.2757, 0.2019]], "relaxed_in": "r²SCAN", "starting_structure": "a calculated one from the Alexandria database"}, "ground_state": {"method": "r²SCAN", "program": "dft", "energy_above_hull_meV_per_atom": 22, "magnetic_order": "none"}, "notes_on_the_results": {"notes": ["Without the coupling, neither edge is a threefold level that lies clear of the other bands, so no split-off energy is given.", "The remaining notes are on the crystal's structure and ground state.", "The crystal lies 22 meV per atom above another structure of this formula, a measured one (COD 1540209) in space group Pnma."]}, "run_times": {"this_property": ["r²SCAN+SOC single point with band energies (18 atoms, 36 k-points, with a search for the band edges over many further k-points): 12 s on 16 vCPUs (AMD EPYC)."]}}